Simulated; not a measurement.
{"formula": "Ba2NiBiN", "space_group": "P4/mmm", "property": "optical response and colour of a metal", "method": {"name": "r²SCAN+rVV10", "program": "dft", "known_error": "In our tests on 21 metals, its reflectance near 633 nm missed the measured one by 4 percentage points in the median, but by 19 to 28 in copper, TiN and AuAl₂, and in an earlier test by 38 in VN."}, "notes": ["The spectrum is that of independent particles, without local fields or spin–orbit coupling. The free electrons' damping isn't calculated, but taken as 0.1 eV. The transitions between bands are smeared by 0.1 eV, and their lifetimes, which would smooth peaks and dips, are left out.", "A reflectance is a flat surface's at normal incidence, and the colour is that of its mirror reflection in daylight. They and ε are means over polarisations. The film is free-standing and has that mean ε, and the sunlight is AM1.5G. The sphere is far smaller than the wavelength, and a value for a range is a mean over photon energy. The dip is the lowest clear local minimum from 390 to 750 nm, and its place is only rough.", "The lowest plasmon is taken as the first energy at which ε₁ rises through zero with an ε₂ under 2, or under 5 if that zero is sharp. The strongest peak of energy loss can lie far higher. Over 8 eV ε₁ often grazes zero, so the plasmon can be many eV wide, and another zero could have counted. Its energy hasn't been tested against measurement."], "caution": "Some of these results are doubtful; see the notes after them.", "values": {"unscreened_plasma_energy_of_free_electrons_eV": 3.95, "least_unscreened_plasma_energy_over_polarisations_eV": 0.82, "polarisation_of_plasmon_and_onset": "along c", "lowest_plasmon_eV": 9.36, "interband_onset_eV": 0.99, "reflectance_percent": {"450 nm": 38, "550 nm": 39, "633 nm": 44, "650 nm": 44}, "permittivity_at_633_nm": {"ε1": 6.8, "ε2": 5.3}, "dip_in_reflectance": {"wavelength_nm": 500, "reflectance_percent": 34}, "interband_ε2": {"0.5 eV": 2.8, "0.75 eV": 2.4, "1 eV": 3.2, "1.25 eV": 4.5, "1.5 eV": 4.3, "2 eV": 5.4, "3 eV": 10, "5 eV": 5.8}, "colour_CIELAB": {"L*": 69, "a*": 6, "b*": 3, "C*": 6}, "sunlight_absorbed_by_an_opaque_piece_percent": 55, "daylight_through_a_10_nm_film_percent": 49, "width_of_hyperbolic_range_eV": 1.67, "absorption_of_a_small_sphere_in_water_um2_per_um3": {"400 to 700 nm": 19, "700 to 1350 nm": 4.0}, "mean_interband_ε2_from_800_to_2500_nm": 3.3}, "structure": {"cell": {"a": 6.087, "c": 3.534}, "sites": [["Ba", "2e", 0, 0.5, 0.5], ["Ni", "1a", 0, 0, 0], ["Bi", "1c", 0.5, 0.5, 0], ["N", "1b", 0, 0, 0.5]], "relaxed_in": "r²SCAN+rVV10", "starting_structure": "a calculated one from the Alexandria database"}, "ground_state": {"method": "r²SCAN+rVV10", "program": "dft", "energy_above_hull_meV_per_atom": 94, "magnetic_order": "none"}, "notes_on_the_results": {"notes": ["The free electrons' plasma energy is 3.95 eV (0.8 across c and 6.7 along c). The plasmon is given for light polarised along c, where the crystal conducts best. That polarisation's ε₁ first rises through zero at 2.43 eV, but with an ε₂ of 3.7 that is too damped to count as a plasmon. With such a loss a zero counts only if its width is under a fifth of its energy, and this one's width is 0.60 eV. The lowest zero that is sharp, or has little loss, is the plasmon at 9.36 eV.", "Up to 8 eV, the mean ε₂ of the transitions between bands has a local peak of 11 at 2.8 eV. For light polarised along c, the ε₂ of the transitions between bands first reaches 1 at 0.99 eV. A clear window, in which it stays under 1 just above the plasmon, is looked for only where the plasmon lies under 5 eV.", "At 633 nm, by axis, ε is 13 + 5.7i across c and −5.1 + 4.5i along c. Depending on the polarisation, it reflects 34% across c and 62% along c, a contrast of 27 points by the unrounded values.", "Between 0.5 and 5 eV, a small sphere of it in water absorbs with its most prominent peak at 2.20 eV, where its cross-section for each volume is 23 μm² per μm³ and ε is −2.6 + 3.9i for the polarisation that absorbs most. By 5 eV that cross-section has risen further, to 56. The sphere's plasmon needs ε₁ near −3.5 and a small ε₂.", "From 0.36 eV to 2.03 eV the crystal is hyperbolic: ε₁ is negative for one polarisation and positive for another, and in both larger in size than ε₂. The loss matters least at 0.80 eV, where ε is 11 + 3.8i across c and −60 + 8.9i along c. Its lower end is set by the positive ε₁, and just beyond it ε is 6.6 + 7.0i across c. Its upper end is set by the negative ε₁, and just beyond it ε is −4.2 + 4.3i along c.", "Its free electrons move almost only along one direction. Such a metal often opens a gap by a Peierls distortion, which needs a larger cell or less symmetry than the relaxation allows."]}, "run_times": {"this_property": ["r²SCAN+rVV10 single point with independent-particle optics (5 atoms, 432 k-points, 82 bands, k·p interpolation between the k-points): 34 s on 4 vCPUs (AMD EPYC)."]}}